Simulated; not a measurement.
{"formula": "Ti2NbP", "space_group": "Cmcm", "property": "relaxed structure and formation energy", "method": {"name": "r²SCAN", "program": "dft", "known_error": "On compounds other than oxides and halides in our tests, it missed measured formation enthalpies by 0.06 eV per atom and volumes by 1.6% on average. Its competing phases and elements may have used any of our builds. Put on one zero, their energies agreed within 0.13 meV per atom in nine of ten, but about one magnetic run in fifty ended in another state."}, "notes": ["A learned potential took the relaxation's first steps, and DFT finished it. No distortion of lower symmetry was looked for, except any that an order of spins or orbitals brings, so the crystal may be unstable against one.", "The hull is built from a list of measured and predicted phases of these elements, in the same method. Most of those were relaxed by a learned potential and then loosely by DFT, which in a few left the potential's cell as it was.", "In our tests the cohesive energies of 22 transition metals missed by 0.4 eV per atom on average, and a compound carries its elements' errors in proportion.", "The states at the Fermi level are averaged over about 0.1 eV.", "The formation energy is relative to ω-Ti (lower in r²SCAN than its usual form), bcc Nb and black P (measured enthalpies usually start from red P or else from white P, which lies higher).", "Our list of phases has no other structure of this formula, so none was compared."], "values": {"formation_energy_eV_per_atom": -0.887, "energy_above_hull_meV_per_atom": 0, "cohesive_energy_eV_per_atom": 5.68, "band_gap_eV": 0.0, "states_at_fermi_level_per_eV_per_atom": 0.62, "unenhanced_sommerfeld_coefficient_mJ_per_K2_per_mol_of_atoms": 1.45, "density_g_per_cm3": 5.86, "volume_Å3_per_atom": 15.56, "magnetic_order": "none", "dimensions_of_bonding": 3, "is_polar": false, "nearest_neighbours_Å": {"Ti–P": 2.49, "Nb–P": 2.64}, "neighbours": {"Ti": "3 P (2 at 2.49 and 1 at 2.56 Å), 6 Ti at 2.74 to 3.43 Å and 5 Nb (2 at 2.95, 2 at 2.97 and 1 at 3.30 Å)", "Nb": "3 P (2 at 2.64 and 1 at 2.73 Å), 10 Ti (4 at 2.95, 4 at 2.97 and 2 at 3.30 Å) and 2 Nb at 3.43 Å", "P": "6 Ti (4 at 2.49 and 2 at 2.56 Å) and 3 Nb (2 at 2.64 and 1 at 2.73 Å)"}, "lowest_mixture_of_other_formulas": [{"formula": "Ti9Nb3P4", "space_group": "P1", "share_of_atoms": 0.8, "formation_energy_eV_per_atom": -0.896, "structure_is_from": "our own calculations"}, {"formula": "TiNbP", "space_group": "Pnma", "share_of_atoms": 0.15, "formation_energy_eV_per_atom": -1.097, "structure_is_by_analogy": true}, {"formula": "Nb", "share_of_atoms": 0.05}], "energy_above_that_mixture_meV_per_atom": -5}, "structure": {"cell": {"a": 3.434, "b": 9.461, "c": 7.663}, "sites": [["Ti", "8f", 0, 0.1396, 0.0468], ["Nb", "4c", 0, 0.4471, 0.25], ["P", "4c", 0, 0.7352, 0.25]], "relaxed_in": "r²SCAN", "before_relaxation": {"source": "a guess, made by putting other elements into another crystal's structure, and relaxing or resizing it with learned potentials", "space_group": "Cmcm", "cell": {"a": 3.429, "b": 9.486, "c": 7.667}, "sites": [["Ti", "8f", 0, 0.1406, 0.0477], ["Nb", "4c", 0, 0.445, 0.25], ["P", "4c", 0, 0.7326, 0.25]]}}, "notes_on_the_results": {"notes": ["Through its 3 P, Ti shares edges with 3 Ti and 1 Nb, and corners with 9 Ti (Ti–P–Ti 87 to 137°) and 7 Nb. Through its 3 P, Nb shares edges with 2 Ti, and corners with 14 Ti and 6 Nb (Nb–P–Nb 81 to 139°).", "The relaxed crystal is itself among the listed phases, one built by analogy with a form of HfTi₂P.", "No lower state came from starting with parallel or opposed spins."]}, "run_times": {"relaxation_and_ground_state": ["The learned potential PET-MAD, first guess at the structure, which DFT may not use (8 atoms): 11 s on 4 vCPUs (Intel Xeon).", "r²SCAN single point, 10 runs (8 atoms): from 9 s (240 k-points, light settings) to 19 s (800 k-points) on 4 vCPUs (AMD EPYC), summing to 2.4 min.", "r²SCAN single point, 2 runs (16 atoms, spin-polarised, light settings): 11 s (120 k-points) and 13 s (144 k-points) on 16 vCPUs (AMD EPYC).", "r²SCAN relaxation (8 atoms, 288 k-points, 6 steps): 8 s on 16 vCPUs (AMD EPYC).", "r²SCAN single point with band energies (8 atoms, 432 k-points, bands at 318 k-points): 8 s on 16 vCPUs (AMD EPYC).", "Together these used 21 vCPU-minutes."]}}